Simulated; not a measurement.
{"formula": "RuTe2", "space_group": "Pnnm", "property": "point defect", "of": {"defect": "Se on Te's site"}, "method": {"name": "HSE06 supercell at one k-point, with the atoms held where r²SCAN left them after a search in PBEsol, and corrected for its size", "program": "VASP 6.6.1, with our DFT code for the band gap and the permittivities, and pydefect 0.10.1 for the correction", "known_error": "This sort of defect wasn't checked systematically, but donors' levels deeper than 0.1 eV were 0.3 eV from measured ones on average, and anion vacancies' 0.5 eV."}, "notes": ["Charges from +2 to −2 were calculated, in a supercell of 48 atoms whose images lie 10.7 Å apart. There, at one mean-value k-point, away from Γ, VASP relaxed 15 defect structures with PBEsol, and then, with r²SCAN, the best at each charge that the defect held. A relaxation stops, often at its first step in the second functional, once it is predicted to gain under 4 meV more in the first or 8 meV in the second, and that gain is counted. One that runs out of steps may have up to 50 meV left. The size correction (after Kumagai and Oba) uses a static permittivity of 19 to 28 by axis.", "An electron that might trap itself beside it wasn't sought. Only the nearest neighbours are listed, so longer bonds may be left out."], "caution": "The crystal's structure or ground state is in some doubt; see the notes after the results.", "structure": {"cell": {"a": 5.334, "b": 6.441, "c": 4.039}, "sites": [["Ru", "2a", 0, 0, 0], ["Te", "4g", 0.2196, 0.3671, 0]], "relaxed_in": "r²SCAN", "starting_structure": "a measured one from the Crystallography Open Database"}, "values": {"host_band_gap_eV": 1.08, "stable_charges": [0], "transition_levels": []}, "ground_state": {"method": "r²SCAN", "program": "our DFT code", "energy_above_hull_meV_per_atom": 0, "magnetic_order": "none"}, "notes_on_the_results": {"notes": ["VASP then ran HSE06 on one of the defect's structures and on the perfect cell, with the atoms held. Those are the states that were stable in r²SCAN or might become so, and the hybrid hasn't tested any other charge. The valence-band top is the perfect cell's highest level, moved by r²SCAN's step from its k-point to the true top, and the gap of 1.1 eV is HSE06's by our DFT code. These values leave out spin–orbit coupling, which narrows the ground state's gap by 0.06 eV.", "The defect is neutral at every Fermi level, with no level found in the gap. No positive state was found to be stable in the gap. No negative state was found to be stable in the gap.", "Counting from the valence-band top, the study from r²SCAN's energies, in the same gap, has no level in the gap.", "At a charge of 0, it has 3 Ru at 2.58 to 2.60 Å and 1 Te at 2.85 Å, where Te had 3 Ru at 2.65 Å and 1 Te at 2.90 Å.", "The remaining notes are on the crystal's structure and ground state.", "Without spin–orbit coupling, a narrow gap in r²SCAN of a compound of Sb, Te, Hg or Tl can be too wide as well as too narrow."]}, "run_times": {"this_property": ["Our DFT code, r²SCAN single point (6 atoms, 72 k-points): 5 s on 4 vCPUs (Intel Xeon 6975P-C).", "Our DFT code, HSE06 single point with band energies (6 atoms, 128 k-points, bands at 5 k-points): 91 s on 16 vCPUs (AMD EPYC).", "Our DFT code, r²SCAN single point with band energies (6 atoms, 180 k-points, bands at 4 k-points): 10 s on 4 vCPUs (Intel Xeon Platinum 8488C).", "Our DFT code, r²SCAN DFPT Γ-point phonons, permittivity and Born charges with their ground state (6 atoms, 160 k-points, further k-points of its own for the field's response): 82 s on 4 vCPUs (AMD EPYC 9R45).", "pydefect, finite-size charge corrections, 13 runs: 3 s each on 4 vCPUs (AMD EPYC), summing to 39 s.", "Its runs, timed or not, include those on the perfect crystal, and the semilocal search for the defect's structures."]}}